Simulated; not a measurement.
{"property": "how strain changes a hop's barrier", "host": "wurtzite AlN", "formula": "AlN", "defect": "an interstitial Ga", "symbol": "Ga_i", "method": "Plane-wave PAW DFT, in a supercell of 160 sites with one k-point away from Γ, Gaussian smearing of 0.01 eV and no symmetry, at 0 K and without vibrations, dispersion or spin–orbit coupling. The starts are the lowest form and the highest saddle of the lowest path for long-range travel that a search with elastic bands had found in r²SCAN, without strain and with an older build. r²SCAN relaxed the atoms to 0.005 eV/Å without strain, and to 0.01 at each strain of the series. The saddle, to twice those forces, came from a minimum-mode search that tested its curvature and order once but not its ends, and was mostly followed by relaxations across that mode and our own Newton steps along it. HSE06 and PBEsol each moved the atoms again, without strain. Each method has its own lattice and elastic constants, and its cutoff's middle is 570 eV in r²SCAN, 510 eV in HSE06 and 510 eV in PBEsol. Each relaxed cell was searched for lower electronic states. A strained one starts from the unstrained structure and magnetic order, so another form may come lower under strain. Dipoles come from the stress less the perfect supercell's, averaged over the defect's own symmetry. Charged formation energies have Kumagai and Oba's correction, with r²SCAN's static permittivity and its slope in the strain. Their dipoles take the band edge's own slope, in place of the program's estimated offset. A barrier is a plain difference of energies.", "known_error": "This kind missed its check against measurements. The main methods missed five measured migration volumes, all small, by 93% of their mean size on average. Only one was in a host with a gap, germanium, where r²SCAN has the right sign but over twice the size. No saddle's anisotropy was checked. A migration volume can depend on the supercell's size, mostly in oxides and Ge. In r²SCAN a larger supercell changed 13 of 77 migration volumes by over 10% and 0.5 Å³, with a median of 19% among those. Ten of them were among the 32 in oxides, and two among the five in Ge.", "definitions": "Strain and stress are positive in tension. The conventional cell's a lies along x and its b in the plane of x and y, and tensors are listed as xx, yy, zz, yz, xz and xy. The elastic dipole is minus the formation energy's slope in the strain, with the atoms' chemical potentials fixed. The relaxation volume is that energy's slope in the pressure, where 1 Å³ is 6.24 meV/GPa. It's the crystal's change of volume at a fixed number of sites. An atom's listed neighbours are only its nearest, and may leave out bonds that are over about a tenth longer. A charged defect's values depend on where its electrons go, and have the Fermi level tied to the valence band's top unless they name the conduction band. Where a strain splits either edge, dipoles and slopes take its mean. The barrier is the saddle's energy over the lowest form's, which needn't lie beside it, and leaves out the defect's formation. The migration dipole is the saddle's less the mean over the lowest form's orientations, and a positive migration volume means that pressure raises the barrier. Under biaxial strain the crystal is a film on the named plane with a free face, and under uniaxial stress a bar along the named direction with free sides, both by linear elasticity. Slopes are for the printed orientation under each equivalent plane or direction. The series takes at each sign the one that lowers the energy most, as if the defect could turn, and does so for the form and the saddle separately, so it gives the easiest copy of this hop, which needn't be enough for long-range travel. The barrier's slopes hold only while a strain splits the lowest form's orientations by less than kT.", "notes": ["Another saddle on the path lay within 0.15 eV of this one, and could become the highest under strain.", "This charge needn't be the stable one at a given Fermi level.", "Without strain, one such path runs only within one plane, or any equivalent one, and the search found none as low that spreads further."], "host_crystal": {"space_group": "P6_3mc", "a_b_c_Å": {"r²SCAN": [3.107, 3.107, 4.979], "HSE06": [3.105, 3.105, 4.968], "PBEsol": [3.113, 3.113, 4.982]}, "volume_per_atom_Å3": {"r²SCAN": 10.41, "HSE06": 10.37, "PBEsol": 10.45}, "bulk_modulus_GPa": {"r²SCAN": 210, "HSE06": 212, "PBEsol": 200}, "elastic_constants_in_r²SCAN_GPa": {"C11": 407, "C12": 137, "C13": 105, "C33": 383, "C44": 123, "C66": 135}, "band_gap_eV": {"r²SCAN": 4.91, "HSE06": 5.62, "PBEsol": 4.11}, "gap_under_pressure_meV_per_GPa": {"r²SCAN": 42.1, "HSE06": 43.7, "PBEsol": 41.2}}, "lowest_form": {"charge": 1, "net_spin_μB": 0, "structure_in_r²SCAN": {"point_group_within_0.1_Å": "m", "in_words": "One Ga lies between the sites, with 1 N at 1.87 Å, 2 N at 2.15 to 2.16 Å and 5 Al at 2.30 to 2.48 Å. One N has 3 Al at 1.86 to 1.92 Å and 1 Ga at 1.87 Å, and lies 0.70 Å from a site of N, which in the perfect crystal has 4 neighbours at a mean 1.89 Å. The host's other largest moves are Al by 0.80 Å, Al by 0.35 Å, Al by 0.35 Å and N by 0.32 Å.", "nearest_atoms_Å": ["N 0.53 -0.30 0.71", "Ga -0.53 0.30 -0.71", "Al 2.14 -1.24 0.70", "Al 0.70 1.60 0.90", "Al -1.04 -1.41 0.90", "N -2.45 -0.34 0.03", "N -0.92 2.29 0.03", "Al 0.48 -0.28 -2.69", "Al -2.54 -0.36 -2.02", "Al -0.95 2.37 -2.01", "N 0.64 1.63 -2.74"]}, "Bader_charges_and_volumes_in_r²SCAN": "Ga +0.29 e and 13.1 Å³; N -2.27 e and 15.2 Å³; the perfect host's Al +2.50 e and 3.7 Å³; the perfect host's N -2.50 e and 17.1 Å³", "elastic_dipole_eV": {"r²SCAN": [11.3, 15.5, 39.3, -1.1, 2.0, 3.6], "HSE06": [11.1, 15.3, 39.1, -1.2, 2.1, 3.7], "PBEsol": [11.1, 14.8, 36.5, -0.9, 1.6, 3.2]}, "relaxation_volume_Å3": {"r²SCAN": 17.7, "HSE06": 17.4, "PBEsol": 17.5}, "relaxation_volume_with_the_Fermi_level_at_the_conduction_band_Å3": {"r²SCAN": 24.4, "HSE06": 24.4, "PBEsol": 24.1}}, "saddle": {"charge": 1, "net_spin_μB": 0, "structure_in_r²SCAN": {"point_group_within_0.1_Å": "m", "in_words": "One Ga lies between the sites, with 2 N at 1.93 to 1.94 Å, 1 N at 2.09 Å and 6 Al at 2.35 to 2.51 Å. The host's other largest moves are Al by 0.51 Å, Al by 0.50 Å, Al by 0.37 Å and N by 0.35 Å.", "nearest_atoms_Å": ["Ga 0.00 0.00 0.00", "N 0.16 -1.62 1.04", "N -1.33 0.95 1.04", "N 1.69 0.98 0.74", "Al -1.30 0.97 -1.70", "Al 0.18 -1.61 -1.71", "Al -1.53 -0.88 1.60", "Al 1.74 1.00 -1.34", "Al 1.84 -0.84 1.47", "Al 0.19 2.02 1.47"]}, "Bader_charges_and_volumes_in_r²SCAN": "Ga +0.21 e and 12.5 Å³", "elastic_dipole_eV": {"r²SCAN": [14.9, 13.1, 44.3, -0.6, -1.1, 1.6], "HSE06": [15.1, 13.1, 44.0, -0.7, -1.1, 1.7], "PBEsol": [14.9, 13.2, 41.1, -0.6, -1.0, 1.5]}, "relaxation_volume_Å3": {"r²SCAN": 19.4, "HSE06": 19.2, "PBEsol": 19.4}, "relaxation_volume_with_the_Fermi_level_at_the_conduction_band_Å3": {"r²SCAN": 26.2, "HSE06": 26.2, "PBEsol": 26.0}}, "hop": {"largest_moves_between_its_ends": "Ga by (-0.5, 0.8, 0.0) Å", "barrier_eV": {"r²SCAN": 0.34, "HSE06": 0.37, "PBEsol": 0.38}, "migration_dipole_eV": {"r²SCAN": [1.6, -0.3, 5.0, -0.6, -1.1, 1.6], "HSE06": [1.9, -0.1, 4.9, -0.7, -1.1, 1.7], "PBEsol": [2.0, 0.2, 4.6, -0.6, -1.0, 1.5]}, "migration_volume_Å3": {"r²SCAN": 1.7, "HSE06": 1.8, "PBEsol": 1.9}, "slopes_of_the_barrier": {"meV_per_%_of_biaxial_strain": {"(0 0 1)": {"r²SCAN": 15, "HSE06": 10, "PBEsol": 6}}, "meV_per_%_of_strain_under_uniaxial_stress": {"[1 0 0], [1 1 0]": {"r²SCAN": -7, "HSE06": -9, "PBEsol": -9}, "[0 1 0]": {"r²SCAN": 29, "HSE06": 29, "PBEsol": 24}}}, "classical_rates_with_an_assumed_prefactor_of_1e13_per_s": {"at_400_°C": {"log10_of_hops_per_s": {"r²SCAN": 10.5, "HSE06": 10.2, "PBEsol": 10.1}, "factor_at_1_GPa_of_pressure": {"r²SCAN": 0.83, "HSE06": 0.82, "PBEsol": 0.81}, "range_of_the_methods_in_decades": 0.3}, "at_1000_°C": {"log10_of_hops_per_s": {"r²SCAN": 11.7, "HSE06": 11.5, "PBEsol": 11.5}, "factor_at_1_GPa_of_pressure": {"r²SCAN": 0.91, "HSE06": 0.9, "PBEsol": 0.9}, "range_of_the_methods_in_decades": 0.2}}}, "agreement_of_the_methods": "Each of the defect's volumes and slopes has 3 methods. Of the 8 that aren't close to zero, they agree on every sign, and their range is a median 6% of the largest size.", "series_in_r²SCAN": {"hydrostatic_pressure": {"volume_change_%": [-1.5, 0.0, 1.5], "pressure_GPa": [3.24, 0.0, -3.05], "lowest_form": {"mean_distance_from_Ga_to_its_1_nearest_N_Å": [1.864, 1.87, 1.876]}, "saddle": {"mean_distance_from_Ga_to_its_3_nearest_N_Å": [1.978, 1.988, 1.998]}, "barrier_eV": [0.37, 0.335, 0.302]}, "biaxial_strain_on_(0 0 1)": {"strain_%": [-2.0, -1.0, 0.0, 1.0, 2.0], "stress_GPa": [-10.58, -5.08, 0.0, 4.68, 8.97], "volume_change_per_unit_strain": 1.45, "lowest_form": {"mean_distance_from_Ga_to_its_1_nearest_N_Å": [1.844, 1.857, 1.87, 1.883, 1.896]}, "saddle": {"mean_distance_from_Ga_to_its_3_nearest_N_Å": [1.957, 1.971, 1.988, 2.011, 2.048]}, "barrier_eV": [0.311, 0.321, 0.335, 0.351, 0.361]}, "uniaxial_stress_along_[1 0 0]_unless_another_is_named": {"strain_%": [-1.0, 0.0, 1.0], "stress_GPa": [-3.56, 0.0, 3.39], "volume_change_per_unit_strain": 0.52, "lowest_form": {"direction": ["[1 0 0]", null, "[1 1 0]"], "mean_distance_from_Ga_to_its_1_nearest_N_Å": [1.863, 1.87, 1.871]}, "saddle": {"direction": ["[0 1 0]", null, "[1 0 0]"], "mean_distance_from_Ga_to_its_3_nearest_N_Å": [1.986, 1.988, 1.998]}, "barrier_eV": [0.334, 0.335, 0.383]}}, "run_times": ["r²SCAN relaxation and search for lower states of the perfect supercell, in the DFT code (160 atoms): 79 s on 8 vCPUs (AMD EPYC).", "r²SCAN relaxation and search for lower states, in the DFT code (161 atoms): 158 s on 8 vCPUs (AMD EPYC).", "r²SCAN relaxations and searches for lower states under strain of the perfect supercell, in the DFT code, 5 runs (160 atoms): 119 to 241 s each on 8 vCPUs (AMD EPYC).", "r²SCAN relaxations and searches for lower states under strain, in the DFT code (161 atoms): 822 s on 8 vCPUs (AMD EPYC).", "r²SCAN saddle search and search for lower states, in the DFT code (161 atoms): 460 s on 8 vCPUs (AMD EPYC).", "r²SCAN saddle searches and searches for lower states under strain, in the DFT code (161 atoms): 859 s on 8 vCPUs (AMD EPYC).", "HSE06 relaxation and search for lower states of the perfect supercell, in the DFT code (160 atoms): 27 s on one H200.", "HSE06 relaxation and search for lower states, in the DFT code (161 atoms): 34 s on one H200.", "HSE06 saddle search and search for lower states, in the DFT code (161 atoms): 23 s on one H200.", "PBEsol relaxation and search for lower states of the perfect supercell, in the DFT code (160 atoms): 36 s on 8 vCPUs (AMD EPYC).", "PBEsol relaxation and search for lower states, in the DFT code (161 atoms): 79 s on 8 vCPUs (AMD EPYC).", "PBEsol saddle search and search for lower states, in the DFT code (161 atoms): 66 s on 8 vCPUs (AMD EPYC)."]}